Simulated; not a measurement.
{"formula": "Cs2SiB4O9", "space_group": "C2", "property": "refractive index and optical absorption", "method": {"name": "r²SCAN by independent particles, moved to HSE06's gap, without excitons, local fields, phonons or spin–orbit coupling", "program": "dft", "known_error": "In our tests on 54 crystals with direct gaps over 1.2 eV, it missed the refractive index measured below the gap by 3% on average, while Abbe numbers were about a quarter too high, and absorption near the edge was often only half the measured."}, "notes": ["The onsets share the error of HSE06's gap. In our tests on 19 crystals other than halides to which it gave over 6 eV, HSE06 missed the measured gap, mostly an edge of absorption, by 0.65 eV on average, and was usually too narrow.", "The remaining notes are on the crystal's structure and ground state.", "The gap in r²SCAN is typically 20 to 30% too narrow, by our tests."], "structure": {"cell": {"a": 9.393, "b": 10.05, "c": 6.716, "beta": 134.14}, "sites": [["Cs", "2a", 0, 0, 0], ["Cs", "2b", 0, 0.2778, 0.5], ["Si", "2a", 0, 0.5154, 0], ["B", "4c", 0.0578, 0.6749, 0.3885], ["B", "4c", 0.2242, 0.816, 0.798], ["O", "2b", 0, 0.5938, 0.5], ["O", "4c", 0.1099, 0.7641, 0.835], ["O", "4c", 0.1255, 0.599, 0.2838], ["O", "4c", 0.1574, 0.422, 0.0311], ["O", "4c", 0.2261, 0.7672, 0.611]], "relaxed_in": "r²SCAN", "starting_structure": "a calculated one from the Materials Project"}, "values": {"refractive_index_at_long_wavelengths": 1.58, "electronic_permittivity": 2.48, "refractive_index_at_589_nm": 1.59, "refractive_index_at_589_nm_by_polarisation": {"along b": 1.58, "at 61° from a": 1.58, "at 17° from c": 1.6}, "birefringence_at_long_wavelengths": 0.022, "birefringence_at_589_nm": 0.022, "abbe_number": 79, "onset_of_direct_absorption_at_1_per_μm_eV": 7.4, "onset_above_band_gap_eV": 0.96, "onset_of_direct_absorption_at_10_per_μm_eV": 8.51, "direct_absorption_at_589_nm_per_μm": 0, "efficiency_of_an_ideal_solar_cell_0.5_μm_thick_by_direct_absorption_percent": 0.0}, "ground_state": {"method": "r²SCAN", "program": "dft", "energy_above_hull_meV_per_atom": 0, "magnetic_order": "none"}, "notes_on_the_results": {"notes": ["Every transition is moved up by 1.08 eV, which makes the least direct gap 6.44 eV, as in HSE06. That is also its band gap.", "The transition across r²SCAN's least direct gap, at Γ, is weak: its Kane energy 2|p|²/m is 0.15 eV, as a mean over polarisations. The first transition at that point whose mean Kane energy is 1 eV or more lies 2.61 eV higher.", "Direct absorption that is under 1 per μm, but can still matter in a thick piece, begins at the least direct gap of 6.44 eV.", "Some polarisation reaches 1 per μm at 7.26 eV, and at 7.68 eV all of them do, a spread of 0.43 eV. The first polarisation lies at 59° from a and the last at 10° from c, 65° apart. In between, the strongest absorption falls back to 1.2 per μm, at 7.39 eV.", "Up to 13 eV, the mean ε₂, smoothed by 0.1 eV, has peaks of 1.5 at 9.1 eV and 2.1 at 10.5 eV."]}, "run_times": {"this_property": ["HSE06 single point with band energies (16 atoms, 3×3×3 k-mesh, bands at 5 k-points): 27 s on 16 vCPUs (AMD EPYC).", "r²SCAN single point with independent-particle optics (16 atoms, 75 k-points, 93 bands, k·p interpolation between the k-points): 51 s on 4 vCPUs (Intel Xeon).", "r²SCAN single point with independent-particle optics (16 atoms, 75 k-points, 1 k-point for the optics, 31 empty bands): 25 s on 4 vCPUs (Intel Xeon).", "Together these used 12 vCPU-minutes."]}}